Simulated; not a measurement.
{"material": "amorphous SiO₂/largely crystalline HfO₂ with an oxide layer of 75% U and 25% Be", "family": "dipole layers between amorphous silica and largely crystalline hafnia", "design": {"dopant": "Be", "codopant": "U", "share": 75}, "added_cations_1e14_per_cm2": {"Be": 1.81, "U": 5.44}, "method": "Learned potentials made this structure. NEP89 quenched the two films, and PET-MAD relaxed them, and then, with every mass set to 25 u, melted the middle of the stack at 5000 K, held it at 3200 K for 4.5 ps, cooled it to 1400 K in 9 ps and then to 100 K, and relaxed it. r²SCAN at 500 eV (PAW, Γ point, dipole correction) then relaxed it for up to 12 steps, towards 0.12 eV/Å. Atoms tagged 0 stayed where the potentials put them, and those tagged 2 moved as one body. The undoped stacks' and crystalline oxides' values were calculated beforehand in the DFT code, with the same PAW files. A threshold shift is the vacuum step of a blank, which is the same stack with a layer of HfO₂, less this stack's.", "check_against_measurements": "This method missed its check: for six elements, differences between mean shifts were 0.32 V off, where 0.25 was allowed and predicting no change gives 0.44. That supports a large change's direction, and not its size. The other quantities are unchecked. No measured shift was compared for Be. No measured shift was compared for U.", "limits": "There is no silicon channel, gate metal or fixed charge, and the layer was put at the interface by hand. The potentials have no explicit long-range electrostatics. PET-MAD's energies favour large dipoles more than r²SCAN's do, so it probably exaggerates differences between layers. The slab's free faces can set its gap. The melt's height is fixed by an assumed volume for each oxide, which the added thickness mostly repeats.", "note": "This is one small glass. Its step scatters from glass to glass by 0.6 to 1.2 V, depending on the layer, so only the mean of many is a prediction. A state's shares are as the DFT code divides it among the atoms, and another division would give other shares.", "zero_of_the_shifts": "The blank only adds HfO₂ to HfO₂, which should shift nothing, yet its vacuum step lies 0.26 ± 0.05 V from that of the stack with no layer, for an unknown cause. So the zero of these shifts is unsure by about that much, and those from the blank were mostly more negative than the measured ones. This layer's mean shift is negative from the blank and positive from the stack with no layer, so the calculation doesn't show which way it moves a threshold.", "threshold_shift_of_all_cells_V": {"mean": -0.044, "standard_error": 0.062, "cells": 123, "mean_from_the_stack_with_no_layer": 0.228}, "r2SCAN": {"vacuum_step_hafnia_less_silica_eV": -2.055, "slab_gap_eV": 1.207, "highest_filled_state_shares": {"O": 0.94, "Si": 0.04, "Hf": 0.0, "U": 0.0, "Be": 0.02}, "lowest_empty_state_shares": {"O": 0.1, "Si": 0.0, "Hf": 0.0, "U": 0.9, "Be": 0.0}, "threshold_shift_V": 0.41, "largest_force_left_eV_per_angstrom": 0.078, "dopants": {"Be": {"effective_coordination_number": 2.71, "oxygen_bond_angstrom": 1.525, "share_of_its_oxygens_on_Si": 1.0, "share_of_its_oxygens_on_Hf": 0.0}, "U": {"effective_coordination_number": 4.34, "oxygen_bond_angstrom": 2.001, "share_of_its_oxygens_on_Si": 0.12, "share_of_its_oxygens_on_Hf": 0.52}}, "Si_O_Si_bridges": 42, "oxygens_on_one_Si": 12, "O_O_bonds": 0}, "structure_from_the_learned_potentials": {"cell_angstrom": [10.5, 10.5, 30.0], "elements": "O Si Si O O Si Si O O Si O O Si O O O O O Si O O O O O O O O O Si O O Si O O O Si Si O O O Si O O O Si O O Si O O Si Si Si O Si O O O O Si O O Si Si Si O Si Si O O O O O O Hf O Hf Hf O O O O Hf Hf O Hf O O O O O O Hf Hf O O Hf Hf O O Hf O O Hf Hf O O O O Hf Hf O O Hf O O Hf O O O O O Hf O O Hf O Hf O Hf O O O O Hf O O O Hf O O O O Hf O U U Be O O O O O O O Be U O U O O O O O U O O O O O O U", "tags": "0111010000010110100011110101010100000000111101111010001110010101110110011122112221212211122212112211221222211112112111221212121112222212112211211111111111111111111111111111", "positions_angstrom": [[0.079, 10.281, 7.725], [8.772, 3.274, 15.64], [6.99, 5.875, 10.833], [1.043, 3.525, 9.857], [1.404, 2.57, 7.521], [7.219, 3.152, 9.148], [5.028, 10.358, 7.089], [2.867, 2.865, 5.411], [10.083, 4.404, 7.744], [9.795, 4.608, 6.133], [2.537, 8.238, 8.493], [8.685, 2.775, 9.583], [1.362, 2.436, 5.9], [8.838, 8.607, 11.614], [4.484, 4.371, 17.099], [9.0, 10.304, 5.566], [6.9, 7.373, 10.16], [5.268, 10.115, 8.668], [1.043, 3.939, 8.321], [8.203, 4.44, 5.782], [8.546, 9.137, 9.107], [5.665, 5.721, 11.758], [10.012, 2.518, 11.872], [0.652, 8.924, 10.178], [4.459, 1.349, 6.786], [7.345, 9.117, 19.086], [0.972, 0.906, 5.509], [4.253, 0.926, 10.815], [0.024, 10.211, 6.087], [1.055, 4.603, 12.15], [4.045, 9.175, 6.556], [3.678, 2.039, 11.882], [6.815, 3.069, 7.565], [0.403, 8.743, 5.566], [2.076, 5.134, 7.926], [9.358, 0.05, 8.777], [3.682, 5.298, 8.148], [0.218, 3.483, 5.372], [10.279, 6.094, 5.683], [7.656, 1.917, 5.446], [4.198, 5.178, 11.315], [2.808, 9.398, 15.621], [8.353, 6.01, 11.746], [2.075, 2.088, 11.766], [0.621, 7.326, 6.306], [4.043, 5.352, 9.71], [4.157, 3.593, 11.671], [5.587, 0.546, 9.989], [6.648, 10.033, 10.757], [2.228, 7.192, 6.096], [9.203, 7.162, 12.518], [4.264, 2.882, 6.257], [7.805, 0.562, 6.311], [8.265, 0.832, 7.856], [9.474, 0.37, 15.988], [6.231, 2.007, 9.771], [6.962, 4.677, 9.748], [6.435, 10.212, 6.307], [4.238, 3.925, 7.514], [1.433, 6.086, 11.688], [4.31, 6.599, 7.394], [1.238, 6.443, 10.121], [3.308, 7.849, 7.104], [0.893, 3.156, 11.453], [1.134, 7.782, 9.186], [9.669, 0.493, 10.306], [7.058, 3.302, 5.994], [7.612, 8.79, 10.378], [3.046, 6.13, 11.994], [5.545, 3.432, 5.377], [0.199, 7.421, 7.891], [7.315, 5.688, 18.799], [4.582, 7.414, 21.038], [5.199, 7.985, 14.934], [4.247, 3.896, 23.102], [0.365, 3.899, 24.576], [5.784, 9.234, 20.463], [9.505, 6.008, 15.658], [5.663, 5.651, 22.619], [3.133, 5.646, 22.814], [2.807, 0.395, 24.624], [6.866, 8.165, 16.792], [6.911, 2.145, 24.202], [3.348, 4.11, 19.06], [8.384, 5.646, 22.814], [6.912, 9.144, 24.202], [5.516, 0.102, 15.659], [1.775, 8.596, 18.551], [9.211, 7.342, 17.169], [8.056, 7.394, 24.626], [5.616, 3.899, 24.574], [5.66, 2.149, 22.616], [8.606, 3.96, 19.117], [1.662, 9.143, 24.204], [8.765, 7.268, 14.093], [9.759, 3.932, 20.947], [1.662, 5.645, 24.204], [4.248, 7.396, 23.103], [4.108, 2.239, 15.821], [4.138, 1.477, 13.324], [1.662, 2.145, 24.202], [0.366, 0.399, 24.575], [4.597, 0.404, 21.029], [9.499, 3.896, 23.102], [9.498, 7.397, 23.102], [0.365, 7.4, 24.578], [0.411, 2.15, 22.618], [7.016, 3.78, 20.465], [9.698, 0.371, 20.991], [0.739, 5.647, 20.518], [6.002, 5.623, 20.528], [3.134, 9.145, 22.814], [9.848, 5.622, 19.073], [5.611, 2.127, 20.501], [8.057, 0.394, 24.625], [2.137, 5.751, 19.015], [8.587, 0.326, 19.141], [4.466, 3.955, 20.912], [2.806, 7.393, 24.626], [3.133, 2.148, 22.813], [6.541, 9.559, 13.453], [8.384, 9.146, 22.814], [1.444, 8.427, 16.611], [2.808, 3.895, 24.628], [6.985, 0.7, 20.267], [9.497, 0.397, 23.101], [1.678, 0.464, 20.304], [3.322, 7.45, 19.363], [3.834, 5.396, 14.858], [4.247, 0.396, 23.101], [5.615, 0.4, 24.575], [0.413, 5.65, 22.62], [8.384, 2.147, 22.812], [5.615, 7.399, 24.577], [0.774, 9.198, 20.467], [0.412, 9.149, 22.618], [7.124, 7.335, 20.72], [9.643, 2.139, 19.02], [6.912, 5.645, 24.204], [5.662, 9.149, 22.619], [9.828, 7.366, 20.923], [6.747, 5.745, 15.837], [8.058, 3.895, 24.626], [0.554, 2.059, 20.542], [4.488, 2.302, 18.781], [2.628, 4.184, 15.75], [5.188, 6.45, 16.46], [10.066, 9.552, 10.919], [7.19, 2.815, 15.527], [9.817, 9.197, 19.062], [2.065, 3.462, 17.489], [3.519, 7.148, 17.027], [1.497, 3.342, 14.62], [8.304, 0.25, 17.119], [9.707, 1.945, 15.69], [9.309, 2.002, 10.686], [7.143, 8.971, 15.107], [8.805, 10.138, 14.69], [4.214, 10.032, 14.239], [0.255, 9.982, 16.378], [4.672, 5.817, 19.043], [1.87, 7.48, 20.847], [0.323, 7.021, 12.484], [3.292, 9.325, 12.879], [5.636, 2.345, 16.858], [1.781, 3.667, 20.348], [9.214, 4.37, 14.542], [9.018, 4.252, 16.976], [7.039, 2.584, 18.142], [4.628, 8.908, 18.958], [0.893, 6.552, 15.816], [8.524, 7.414, 19.088]]}, "structure_after_r2SCAN": {"cell_angstrom": [10.5, 10.5, 30.0], "elements": "O Si Si O O Si Si O O Si O O Si O O O O O Si O O O O O O O O O Si O O Si O O O Si Si O O O Si O O O Si O O Si O O Si Si Si O Si O O O O Si O O Si Si Si O Si Si O O O O O O Hf O Hf Hf O O O O Hf Hf O Hf O O O O O O Hf Hf O O Hf Hf O O Hf O O Hf Hf O O O O Hf Hf O O Hf O O Hf O O O O O Hf O O Hf O Hf O Hf O O O O Hf O O O Hf O O O O Hf O U U Be O O O O O O O Be U O U O O O O O U O O O O O O U", "tags": "0111010000010110100011110101010100000000111101111010001110010101110110011122112221212211122212112211221222211112112111221212121112222212112211211111111111111111111111111111", "positions_angstrom": [[0.079, 10.281, 7.725], [8.837, 3.357, 15.525], [6.996, 5.876, 10.822], [1.073, 3.522, 9.864], [1.404, 2.57, 7.521], [7.237, 3.144, 9.144], [5.028, 10.358, 7.089], [2.867, 2.865, 5.411], [10.083, 4.404, 7.744], [9.795, 4.608, 6.133], [2.537, 8.238, 8.493], [8.708, 2.785, 9.584], [1.362, 2.436, 5.9], [8.826, 8.618, 11.602], [4.657, 4.372, 16.932], [9.0, 10.304, 5.566], [6.912, 7.365, 10.136], [5.268, 10.115, 8.668], [1.043, 3.939, 8.321], [8.203, 4.44, 5.782], [8.542, 9.139, 9.096], [5.675, 5.758, 11.759], [10.049, 2.515, 11.872], [0.643, 8.904, 10.187], [4.459, 1.349, 6.786], [7.465, 9.307, 18.864], [0.972, 0.906, 5.509], [4.256, 0.953, 10.779], [0.024, 10.211, 6.087], [1.097, 4.603, 12.166], [4.045, 9.175, 6.556], [3.726, 2.083, 11.829], [6.815, 3.069, 7.565], [0.403, 8.743, 5.566], [2.076, 5.134, 7.926], [9.358, 0.05, 8.777], [3.682, 5.298, 8.148], [0.218, 3.483, 5.372], [10.279, 6.094, 5.683], [7.656, 1.917, 5.446], [4.209, 5.231, 11.298], [2.915, 9.38, 15.662], [8.352, 6.022, 11.749], [2.119, 2.105, 11.812], [0.621, 7.326, 6.306], [4.054, 5.4, 9.703], [4.161, 3.643, 11.627], [5.6, 0.54, 9.979], [6.632, 10.01, 10.768], [2.228, 7.192, 6.096], [9.205, 7.188, 12.483], [4.264, 2.882, 6.257], [7.805, 0.562, 6.311], [8.265, 0.832, 7.856], [9.645, 0.464, 15.791], [6.267, 1.988, 9.772], [6.962, 4.664, 9.759], [6.435, 10.212, 6.307], [4.238, 3.925, 7.514], [1.442, 6.089, 11.671], [4.31, 6.599, 7.394], [1.241, 6.43, 10.109], [3.308, 7.849, 7.104], [0.927, 3.157, 11.458], [1.136, 7.779, 9.178], [9.67, 0.493, 10.307], [7.058, 3.302, 5.994], [7.604, 8.789, 10.355], [3.05, 6.166, 11.994], [5.545, 3.432, 5.377], [0.199, 7.421, 7.891], [7.475, 5.887, 18.601], [4.768, 7.56, 20.843], [5.376, 8.183, 15.003], [4.436, 4.071, 22.92], [0.554, 4.074, 24.394], [5.934, 9.411, 20.283], [9.644, 6.075, 15.539], [5.852, 5.826, 22.437], [3.322, 5.821, 22.632], [2.996, 0.57, 24.443], [7.296, 8.061, 16.657], [7.1, 2.32, 24.02], [3.474, 4.253, 18.909], [8.573, 5.822, 22.632], [7.101, 9.32, 24.021], [5.691, 0.258, 15.928], [1.851, 8.683, 18.395], [9.797, 7.578, 17.0], [8.245, 7.57, 24.444], [5.805, 4.074, 24.392], [5.849, 2.324, 22.435], [8.768, 4.122, 18.982], [1.851, 9.319, 24.022], [8.802, 7.356, 14.064], [9.941, 4.11, 20.762], [1.851, 5.82, 24.023], [4.437, 7.571, 22.922], [4.087, 2.188, 15.76], [4.312, 1.607, 13.27], [1.85, 2.32, 24.02], [0.555, 0.574, 24.394], [4.768, 0.582, 20.838], [9.688, 4.071, 22.92], [9.687, 7.573, 22.921], [0.554, 7.576, 24.396], [0.6, 2.325, 22.437], [7.203, 3.986, 20.31], [9.869, 0.546, 20.797], [0.88, 5.83, 20.347], [6.16, 5.802, 20.349], [3.323, 9.32, 22.632], [9.971, 5.798, 18.894], [5.822, 2.281, 20.32], [8.246, 0.57, 24.443], [2.284, 5.906, 18.888], [8.696, 0.535, 18.979], [4.661, 4.11, 20.724], [2.995, 7.568, 24.445], [3.322, 2.323, 22.631], [6.459, 9.948, 13.582], [8.572, 9.322, 22.632], [1.378, 8.389, 16.528], [2.997, 4.07, 24.446], [7.178, 0.792, 20.247], [9.686, 0.572, 22.919], [1.836, 0.615, 20.101], [3.476, 7.606, 19.192], [4.034, 5.506, 14.77], [4.436, 0.572, 22.92], [5.804, 0.575, 24.393], [0.602, 5.826, 22.438], [8.573, 2.322, 22.63], [5.804, 7.574, 24.396], [0.919, 9.364, 20.295], [0.601, 9.324, 22.436], [7.308, 7.524, 20.494], [9.791, 2.31, 18.85], [7.101, 5.82, 24.022], [5.851, 9.324, 22.438], [9.991, 7.55, 20.699], [6.803, 5.737, 15.635], [8.247, 4.07, 24.445], [0.729, 2.21, 20.361], [4.568, 2.396, 18.654], [2.743, 4.273, 15.542], [5.326, 6.49, 16.351], [10.069, 9.562, 10.913], [7.254, 2.871, 15.5], [9.919, 9.391, 18.889], [2.18, 3.685, 17.348], [3.629, 7.142, 16.91], [1.582, 3.24, 14.643], [8.485, 0.287, 16.924], [9.8, 2.054, 15.545], [9.338, 2.01, 10.681], [7.247, 9.179, 15.084], [8.943, 10.236, 14.501], [4.176, 10.36, 14.446], [0.452, 10.104, 16.144], [4.831, 5.95, 18.848], [2.047, 7.664, 20.701], [0.321, 7.017, 12.467], [3.262, 9.674, 13.071], [5.69, 2.328, 16.792], [1.952, 3.818, 20.208], [9.267, 4.457, 14.428], [9.086, 4.341, 16.854], [7.111, 2.489, 18.173], [4.765, 9.071, 18.77], [1.081, 6.402, 15.571], [8.673, 7.622, 18.848]]}, "run_times": ["melt and quench of 2 cells with the learned potential PET-MAD, 64 runs (172 atoms): 2,895 to 4,950 s each on 4 vCPUs (AMD EPYC, Intel Xeon).", "r²SCAN relaxation, 128 runs (172 atoms): 465 to 4,455 s each on 16 vCPUs (AMD EPYC, Intel Xeon).", "HSE06 single point, 4 runs (172 atoms): 569 to 924 s each on 16 vCPUs (AMD EPYC)."]}